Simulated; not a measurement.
{"formula": "TmPd2Sn", "space_group": "Fm-3m", "property": "optical response and colour of a metal", "method": {"name": "r²SCAN", "program": "our DFT code", "known_error": "In our tests on 21 metals, its reflectance near 633 nm missed the measured one by 4 percentage points in the median, but by 19 to 28 in copper, TiN and AuAl₂, and in an earlier test by 38 in VN."}, "notes": ["The spectrum is that of independent particles, without local fields or spin–orbit coupling. The free electrons' damping isn't calculated, but taken as 0.1 eV. The transitions between bands are smeared by 0.1 eV, and their lifetimes, which would smooth peaks and dips, are left out.", "A reflectance is a flat surface's at normal incidence, and the colour is that of its mirror reflection in daylight. They and ε are means over polarisations. The film is free-standing and has that mean ε, and the sunlight is AM1.5G. The sphere is far smaller than the wavelength, and a value for a range is a mean over photon energy. The dip is the lowest clear local minimum from 390 to 750 nm, and its place is only rough.", "The 4f electrons of Tm are held in the core, so every transition from or to them is missing.", "The lowest plasmon is taken as the first energy at which ε₁ rises through zero with an ε₂ under 2, or under 5 if that zero is sharp. The strongest peak of energy loss can lie far higher. Over 8 eV ε₁ often grazes zero, so the plasmon can be many eV wide, and another zero could have counted. Its energy hasn't been tested against measurement.", "The remaining notes are on the crystal's structure and ground state.", "Tm is calculated as trivalent, with its 4f electrons held in the core, so their moment and levels are left out. Its PAW file is pslibrary's, regenerated with an added f projector that was set by agreement with VASP.", "The ground state's values with spin–orbit coupling are our DFT code's without it, plus the changes that VASP finds in r²SCAN, since our DFT code can't add it with our PAW files that hold 4f electrons in the core."], "structure": {"cell": {"a": 6.681}, "sites": [["Tm", "4a", 0, 0, 0], ["Pd", "8c", 0.25, 0.25, 0.25], ["Sn", "4b", 0.5, 0.5, 0.5]], "relaxed_in": "r²SCAN", "starting_structure": "a measured one from the Crystallography Open Database"}, "values": {"unscreened_plasma_energy_of_free_electrons_eV": 4.75, "lowest_plasmon_eV": 13.11, "interband_onset_eV": null, "reflectance_percent": {"450 nm": 29, "550 nm": 58, "633 nm": 60, "650 nm": 62}, "permittivity_at_633_nm": {"ε1": -7.2, "ε2": 15}, "dip_in_reflectance": {"wavelength_nm": 430, "reflectance_percent": 24}, "interband_ε2": {"0.5 eV": 36, "0.75 eV": 35, "1 eV": 22, "1.25 eV": 12, "1.5 eV": 32, "2 eV": 14, "3 eV": 5.6, "5 eV": 9.4}, "plasmonic_quality_−ε1/ε2_at_633_nm": 0.48, "colour_CIELAB": {"L*": 80, "a*": -8, "b*": 27, "C*": 28}, "sunlight_absorbed_by_an_opaque_piece_percent": 43, "daylight_through_a_10_nm_film_percent": 36, "absorption_of_a_small_sphere_in_water_um2_per_um3": {"400 to 700 nm": 25, "700 to 1350 nm": 5.9}, "mean_interband_ε2_from_800_to_2500_nm": 26}, "ground_state": {"method": "r²SCAN", "program": "our DFT code", "energy_above_hull_meV_per_atom": 0, "magnetic_order_without_4f_moments": "none"}, "notes_on_the_results": {"notes": ["The mean ε₁ first rises through zero at 1.24 eV, but with an ε₂ of 13 that is too damped to count as a plasmon. The lowest zero that is sharp, or has little loss, is the plasmon at 13.11 eV.", "Up to 8 eV, the mean ε₂ of the transitions between bands has local peaks of 32 at 1.5 eV, 9.5 at 3.3 eV, 12 at 4.5 eV and 9.3 at 6.8 eV. It is already over 1 at 0.3 eV, the lowest energy that is looked at, so no onset is given. A clear window, in which it stays under 1 just above the plasmon, is looked for only where the plasmon lies under 5 eV.", "Between 0.5 and 5 eV, a small sphere of it in water absorbs with its most prominent peak at 2.61 eV, where its cross-section for each volume is 46 μm² per μm³ and ε is −1.9 + 5.7i. The sphere's plasmon needs ε₁ near −3.5 and a small ε₂."]}, "run_times": {"this_property": ["Our DFT code, r²SCAN single point with independent-particle optics (4 atoms, 9×9×9 k-mesh, 38 empty bands): 91 s on 4 vCPUs (AMD EPYC)."]}}